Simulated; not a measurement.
{"formula": "Bi2S3", "space_group": "C2/m", "property": "effective masses", "method": {"name": "r²SCAN+rVV10 without spin–orbit coupling or phonons, as the bare bands' conductivity masses, averaged over each edge's carriers at 300 K", "program": "The DFT code and BoltzTraP2 26.3.1"}, "notes": ["A carrier's mass is the harmonic mean over directions.", "The distance to the next band is the least at one k-point, among the states within 0.1 eV of the edge.", "Spin–orbit coupling on its heavy atoms can change the masses markedly.", "Coordinates of k are in the reciprocal axes of the conventional cell.", "The remaining notes are on the crystal's structure and ground state.", "The ground state's two gaps alone don't show whether spin–orbit coupling has inverted the bands.", "Without spin–orbit coupling, the gap in r²SCAN+rVV10 of a compound of Pb, Bi or Po can be far wider than the real one, as it is in PbTe and Bi₂Te₃.", "With spin–orbit coupling a gap in r²SCAN+rVV10 is usually too narrow, unless the bands are inverted, so it needn't be nearer the real one than the gap without."], "caution": "Some of these results are doubtful; see the notes after them.", "values": {"electron_mass_mₑ": 0.22, "electron_masses_by_direction_mₑ": {"at 3° from a": 0.11, "along b": 0.33, "at 3° from the normal to the ab plane": 0.65}, "electron_density_of_states_mass_mₑ": 0.27, "effective_density_of_conduction_states_at_300_K_per_cm3": 3.5e+18, "conduction_bottom_at": "zone-boundary point k = (1, 0, 0)", "distance_to_the_next_conduction_band_eV": 0.67, "hole_mass_mₑ": 0.86, "hole_masses_by_direction_mₑ": {"at 14° from the normal to the ab plane": 0.41, "along b": 1.2, "at 14° from a": 4.2}, "hole_density_of_states_mass_mₑ": 1.5, "effective_density_of_valence_states_at_300_K_per_cm3": 4.5e+19, "valence_top_at": "Γ", "distance_to_the_next_valence_band_eV": 0.29}, "measured": ["Measured on Bi2S3 (Pnma): electron mass 0.76 m_e (polycrystal, 3.4e+19 carriers per cm³, 295 K)."], "structure": {"cell": {"a": 17.387, "b": 4.026, "c": 11.217, "beta": 95.25}, "sites": [["Bi", "4i", 0.1507, 0, 0.467], ["Bi", "4i", 0.1637, 0, 0.0784], ["Bi", "4i", 0.4804, 0, 0.202], ["S", "2a", 0, 0, 0], ["S", "4i", 0.0321, 0, 0.6459], ["S", "4i", 0.2947, 0, 0.3913], ["S", "4i", 0.3234, 0, 0.0865], ["S", "4i", 0.3633, 0, 0.7447]], "relaxed_in": "r²SCAN+rVV10", "starting_structure": "a calculated one from the Alexandria database"}, "ground_state": {"method": "r²SCAN+rVV10", "program": "dft", "energy_above_hull_meV_per_atom": 32, "magnetic_order": "none"}, "notes_on_the_results": {"notes": ["The remaining notes are on the crystal's structure and ground state.", "The crystal lies 32 meV per atom above another structure of this formula, a measured one (COD 9003474) in space group Pnma."], "on_the_method": {"known_error": "Spin–orbit coupling takes much of this crystal's gap, so these masses can be far off, which our tests don't cover."}}, "run_times": {"this_property": ["r²SCAN+rVV10 single point with band energies, 6 runs (15 atoms, 24 k-points): from 6 s (bands at 43 k-points) to 22 s (bands at 256 k-points) on 16 vCPUs (AMD EPYC), summing to 97 s.", "BoltzTraP2, band interpolation and Boltzmann transport (15 atoms, 3 bands, 804 irreducible k-points): 22 s on 4 vCPUs (AMD EPYC).", "Together these used 27 vCPU-minutes."]}}